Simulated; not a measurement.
{"formula": "Ti5Fe4Pd", "space_group": "P4/mmm", "property": "magnetocrystalline anisotropy and orbital moments", "method": {"name": "r²SCAN with spin–orbit coupling, in the projected form, by second variation, summed by tetrahedra", "program": "dft", "known_error": "On 20 ferromagnetic metals in our tests, given their measured structures and orders, it had the measured easy direction for 16 and the anisotropy constant within a factor of two for 10, but another order can reverse its sign. r²SCAN has no unique form for spins that can tilt. On 60 random magnets with small cells, in the DFT code but with smearing, older PAW data and coarser k-meshes, the spin–orbit part in its multicollinear form, which we trust less, differed from the projected form's by a median of 21%, and had the other sign for 6. In the projected form, second variation came within 10% of self-consistent runs for 56 of the 58 of those that had both."}, "notes": ["The anisotropy is for 0 K, and includes the dipolar energy. We haven't tested the orbital moments against measurements.", "The remaining notes are on the crystal's structure and ground state.", "r²SCAN puts the magnetic metals Cr, Fe and Co too low in energy beside many of their compounds, so one that has been made can seem unstable, most of all where that element is among its competing phases.", "r²SCAN can give a metal moments that are too large, or that the real one lacks, and can choose the wrong order."], "caution": "The crystal's structure or ground state is in some doubt; see the notes after the results.", "values": {"anisotropy_constant_MJ_per_m3": -0.19, "anisotropy_energy_meV_per_magnetic_atom": -0.042, "easy_plane_at_right_angles_to": "c", "direction_is_clear_of_the_k_point_error": true, "orbital_moments_μB": {"spins along c": {"Ti1": -0.02, "Ti2": -0.019, "Ti3": -0.013, "Fe1": 0.04, "Fe2": 0.031}, "spins along a": {"Ti1": -0.021, "Ti2": -0.019, "Ti3": -0.008, "Fe1": 0.041, "Fe2": 0.032}}}, "structure": {"cell": {"a": 2.996, "c": 15.407}, "sites": [["Ti", "1a", 0, 0, 0], ["Ti", "2g", 0, 0, 0.1935], ["Ti", "2g", 0, 0, 0.3853], ["Fe", "2h", 0.5, 0.5, 0.0977], ["Fe", "2h", 0.5, 0.5, 0.2946], ["Pd", "1d", 0.5, 0.5, 0.5]], "relaxed_in": "r²SCAN", "starting_structure": "a calculated one from the Alexandria database"}, "ground_state": {"method": "r²SCAN", "program": "dft", "energy_above_hull_meV_per_atom": 9, "magnetic_order": "antiferromagnetic", "kind_of_order_is_decided_in_this_method": false}, "notes_on_the_results": {"notes": ["In the calculated order, spins are parallel out to 6.04 Å, and opposed in all of the Fe2–Fe2 pairs at 6.33 Å and in none at 6.70 Å. An element's sites are numbered as they come in the structure. The real crystal's pattern can be another.", "Spin–orbit coupling is added to the collinear state by second variation. In r²SCAN the spin moments within atomic spheres are Ti1 ±0.86, Ti2 ±0.80, Ti3 ±0.56, Fe1 ±1.82, Fe2 ±1.76 μB. The magnetic atoms are taken to be those of Fe1 and Fe2.", "The spins lie in the plane at right angles to c. Along c they cost 0.042 meV per magnetic atom more, so K = −0.193 MJ/m³, to within about 0.011 from the k-points and how they are summed.", "In meV per magnetic atom, the energy along a less that along c is made of −0.0316 from spin–orbit coupling in second variation with smearing, −0.0036 from removing the smearing and −0.0065 from the dipolar fields between the atoms (without a sample's shape). Half the change in each element's spin–orbit energy is Ti +0.0036, Fe −0.0269, Pd −0.0083. That splits what two elements cause together equally between them, and would add up to the first part if second order were exact.", "Orbital moments are means over a site's atoms, projected on orthogonalised (Löwdin) atomic orbitals, in second variation, and positive where parallel to the atom's spin.", "The dipolar part is summed over the spin density of the run without spin–orbit coupling. It leaves out each atom's field on itself, taking an atom to be all the points that lie nearest to it. With touching spheres as the atoms, it would be −0.0067 meV per magnetic atom, in place of −0.0065.", "In its projected form, r²SCAN sees the spin density only along the direction that is being tested, so a tilt of the spins away from that direction has no exchange field.", "The finest k-mesh has 1,296 points. The directions' energies are summed on it by tetrahedra, which have no smearing but converge more slowly with the k-mesh. The density, the spin and orbital moments and the elements' shares have a Gaussian smearing of 0.1 eV. The PAW data and the cutoff, of 561 eV, are the defaults of the DFT code.", "The remaining notes are on the crystal's structure and ground state.", "The magnetic order is undecided, since the lowest states are too close to rank with confidence."]}, "run_times": {"this_property": ["r²SCAN single point (20 atoms, 162 k-points, spin-polarised): 1.7 min on 8 vCPUs (Intel Xeon).", "NumPy and SciPy, dipolar sum over the spin density: 18 s on 8 vCPUs (Intel Xeon).", "r²SCAN single point with force-theorem magnetic anisotropy, continued from the converged state, 2 runs (20 atoms, 162 k-points, spin-polarised): 4.2 min and 12 min (1,296-point k-mesh for the non-self-consistent bands) on 8 vCPUs (Intel Xeon).", "Together these used 2.5 vCPU-hours."]}}